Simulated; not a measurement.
{"formula": "Bi10Mo3O24", "space_group": "C2", "property": "surface energy and band edges", "of": {"face": "(3 1 -2)", "terminations": ["Bi (out of Bi4MoO), with O (out of 4 O) at 0.68 Å, O at 0.79 Å, O (out of 3 O) at 1.36 Å and 6 O at 2.10 Å beneath it as cut", "2 O (out of 3 O), with 3 O (out of 4 O) at 0.69 Å, 3 O at 0.87 Å, O at 1.17 Å, Bi3MoO (out of Bi4MoO) at 1.43 Å and Mo at 1.61 Å beneath it as cut"]}, "method": {"name": "r²SCAN on a slab", "program": "dft"}, "notes": ["The cut isn't flat, but goes round some atoms.", "The slab's two sides differ, so its energy and stress are their means, and any pair of numbers is in the order of the terminations.", "The slab is bare and stoichiometric. A learned potential (PET-OMat) chose its cut.", "The values leave out spin–orbit coupling.", "The remaining notes are on the crystal's structure and ground state.", "With spin–orbit coupling a gap in r²SCAN is usually too narrow, so it needn't be nearer the real one than the gap without."], "caution": "Some of these results are doubtful; see the notes after them.", "structure": {"cell": {"a": 23.734, "b": 5.658, "c": 8.729, "beta": 95.89}, "sites": [["Bi", "4c", 0.0367, 0.0003, 0.324], ["Bi", "4c", 0.0759, 0.5, 0.5907], ["Bi", "4c", 0.1483, 0.4789, 0.2475], ["Bi", "4c", 0.1929, 0.9182, 0.5458], ["Bi", "4c", 0.2397, 0.4764, 0.8126], ["Mo", "2a", 0, 0.5169, 0], ["Mo", "4c", 0.1265, 0.9575, 0.9251], ["O", "2b", 0, 0.2047, 0.5], ["O", "2b", 0, 0.7186, 0.5], ["O", "4c", 0.0102, 0.3472, 0.8353], ["O", "4c", 0.06, 0.6987, 0.0512], ["O", "4c", 0.0757, 0.892, 0.7666], ["O", "4c", 0.1029, 0.2669, 0.405], ["O", "4c", 0.1086, 0.1364, 0.0813], ["O", "4c", 0.1084, 0.7557, 0.4247], ["O", "4c", 0.171, 0.7153, 0.9892], ["O", "4c", 0.1757, 0.1386, 0.8372], ["O", "4c", 0.1757, 0.5725, 0.6438], ["O", "4c", 0.222, 0.7493, 0.3478], ["O", "4c", 0.2231, 0.2642, 0.313]], "relaxed_in": "r²SCAN", "starting_structure": "a calculated one from the Materials Project", "slab": {"atoms": 222, "thickness_A": 19.5, "surface_cell": {"a": 14.27, "b": 14.29, "gamma": 118.6}}}, "values": {"mean_surface_energy_J_per_m2": null, "ionisation_energy_eV": null, "electron_affinity_eV": null}, "ground_state": {"method": "r²SCAN", "program": "dft", "energy_above_hull_meV_per_atom": 0, "magnetic_order": "none"}, "notes_on_the_results": {"notes": ["As cut, the slab has an electric field inside, from a polar cut or from charge that passes between its sides, and it wasn't relaxed. Another termination of this face needn't have one. Such a field tilts a slab's levels, and makes its energy depend on its thickness. So its figures are unreliable, and none is given as a value.", "The cut breaks 7.3 Bi–O (2.17 to 2.59 Å) and 0.6 Mo–O (2.49 Å) bonds per nm², besides 7.8 Bi–O (2.70 to 3.03 Å) contacts, for the two new faces together.", "The remaining notes are on the crystal's structure and ground state.", "The ground state's band edges weren't searched for again with spin–orbit coupling, so its gap with that may be too wide.", "Without spin–orbit coupling, a wide gap in r²SCAN of an oxide of Bi is typically within about 10% of the measured edge of absorption."], "on_the_method": {"known_error": "None applies, since it gives no value."}}, "run_times": {"this_property": ["The learned potential PET-OMat, first guess at the structure, which DFT may not use (37 atoms): 12 s on 4 vCPUs (AMD EPYC).", "The learned potential PET-OMat, screening and relaxations of candidate slabs, 7 runs: from 11 s (at most 128 atoms) to 12 min (at most 128 atoms, 12 faces) on 16 vCPUs (AMD EPYC), summing to 35 min.", "r²SCAN single point, 19 runs: from 15 s (37 atoms, 6 k-points, cell with vacuum) to 10 min (111 atoms, 50 k-points, cell with vacuum) on 16 vCPUs, summing to 51 min.", "r²SCAN single point (222 atoms, 16 k-points, cell with vacuum): 12 min on 32 vCPUs (AMD EPYC).", "r²SCAN relaxation in a fixed cell, 2 runs (6 k-points, cell with vacuum): 35 s (37 atoms, 9 steps) and 61 s (74 atoms, 8 steps) on 16 vCPUs.", "r²SCAN single point with band energies (74 atoms, 12 k-points, bands at 29 k-points, cell with vacuum): 1.9 min on 16 vCPUs (AMD EPYC).", "r²SCAN single point with band energies, 2 runs (37 atoms, 15 k-points, bands at 1 k-point): 37 s each on 4 vCPUs (Intel Xeon).", "HSE06 single point with band energies (37 atoms, 15 k-points, bands at 4 k-points): 1.7 min on 16 vCPUs (AMD EPYC).", "HSE06 single point (37 atoms, 6 k-points, cell with vacuum): 13 min on 16 vCPUs (AMD EPYC).", "Together these used 34 vCPU-hours.", "These runs were for 6 cuts of its faces together."]}}